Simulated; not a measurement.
{"material": "amorphous Al₀.₅Ho₀.₅O₁.₂₉N₀.₁₄ on 4H-SiC", "family": "amorphous insulators on GaN and silicon carbide", "design": {"channel": "4H-SiC", "host": "Ho", "guest": "Al", "share": 0.5, "nitrogen": 0.1}, "what": "one cell of amorphous Al₀.₅Ho₀.₅O₁.₂₉N₀.₁₄", "formula": "Al22Ho22N6O57", "method": "Quenched from the melt with the learned potential PET-MAD, which also gave the vibrations, and relaxed with its cell in r²SCAN (our DFT code). The gap with vibrations is from one snapshot, so its difference from the gap at rest is noisy. A gap is at Γ. It passes over one filled level for every 20 anions, and up to as many empty ones that are spread over fewer than ten atoms. The optical permittivity is from r²SCAN in VASP.", "check_against_measurements": {"summary": "Barriers for holes were compared with 18 photoemission values from three groups, mostly of simple oxides on GaN. A change of insulator within one group's values was 0.63 eV off, against 1.03 eV for predicting no change, but among the metal oxides alone it was hardly better than predicting no change. Barriers for electrons failed the same check (1.6 eV off, no better than no change), and oxynitrides, the interface's own dipole and the other properties are unchecked.", "properties": {"barrier for holes": {"bar": "missed, with an error in a change of 0.63 eV, where 0.5 was allowed and predicting no change gives 1.03", "least_change_taken_as_resolved": "0.65 eV"}}, "failed": {"barrier for electrons": "an error in a change of 1.63 eV, against a bar of 0.50 and 1.60 for predicting no change"}}, "known_limit": "Against 12 measured cases on GaN and SiC, ten of this method's conduction edges were within about 0.8 eV, as often high as low. MgO's was about 3 eV too low, and that of an oxide of Al and Ti 1.5 eV too high. So a change in the barrier for electrons between insulators was no better than predicting none. Where our DFT code holds a lanthanide's 4f shell in the core, it uses pslibrary's PAW files with an added f projector. That projector was set by agreement with VASP, so a repeat in VASP isn't wholly independent.", "caveats": ["The learned potential treated Ho as Y. DFT has Ho with its 4f shell in the core, so the edges leave out any 4f levels.", "By our own rule, a cell is partly crystallised if its cations' strongest Bragg peak is over half a perfect crystal's. Glassy ones have 0.15 to 0.4 of it, and some lie between.", "The hybrid's gaps of these glasses can miss those of real films by about 2 eV either way. Silica's is 9.9 eV against a measured 8.9 (Afanas'ev and Stesmans, 2000), and MgO's barriers on GaN are 2.3 eV for holes and 0.1 for electrons, against a measured 1.2 and 2.8 (Supardan and colleagues, 2019)."], "quench_ps": 14.4, "partly_crystallised": false, "density_g_cm3": 6.141, "optical_permittivity_zz": 3.447, "gap_ev": {"r2scan": 3.499, "hse06": 4.334, "dielectric_dependent_pbe0": 5.401, "dielectric_dependent_pbe0_with_vibrations": 5.338}, "cations": {"Al": {"anions_around": 4.091, "median_bond_angstrom": 1.786}, "Ho": {"anions_around": 6.364, "median_bond_angstrom": 2.299}}, "largest_force_left_ev_angstrom": 0.05, "structure_from_learned_potential": {"lattice_angstrom": [[11.313, 0.0, 0.0], [0.0, 11.313, 0.0], [0.0, 0.0, 11.313]], "sites_fractional": [["O", 0.7936, 0.0968, 0.2256], ["Ho", 0.0568, 0.9392, 0.6737], ["O", 0.6428, 0.7352, 0.8291], ["O", 0.2868, 0.0076, 0.9796], ["N", 0.353, 0.5302, 0.5018], ["O", 0.2226, 0.6365, 0.6774], ["Al", 0.2361, 0.8963, 0.4514], ["Al", 0.4389, 0.0351, 0.9755], ["Ho", 0.2599, 0.7881, 0.2058], ["Al", 0.1256, 0.3774, 0.0114], ["Al", 0.3014, 0.0557, 0.6852], ["Al", 0.909, 0.4436, 0.5505], ["Al", 0.8601, 0.0037, 0.1167], ["N", 0.9275, 0.662, 0.8362], ["O", 0.172, 0.4795, 0.1197], ["O", 0.0055, 0.0782, 0.5621], ["Al", 0.5128, 0.6047, 0.1979], ["O", 0.2333, 0.2637, 0.9943], ["O", 0.6081, 0.3147, 0.388], ["Ho", 0.5589, 0.5412, 0.8623], ["O", 0.6392, 0.8757, 0.3351], ["O", 0.504, 0.4499, 0.1853], ["Ho", 0.4812, 0.8187, 0.7334], ["Al", 0.0685, 0.5637, 0.1993], ["O", 0.7808, 0.4852, 0.4725], ["O", 0.9757, 0.1435, 0.8054], ["O", 0.406, 0.6563, 0.8243], ["Ho", 0.5842, 0.1572, 0.7759], ["N", 0.563, 0.6243, 0.3524], ["Ho", 0.2899, 0.5934, 0.9798], ["Ho", 0.8006, 0.2827, 0.0596], ["Al", 0.3716, 0.5814, 0.6691], ["O", 0.7, 0.5037, 0.7188], ["Ho", 0.5853, 0.08, 0.232], ["O", 0.7545, 0.2638, 0.8468], ["O", 0.5228, 0.9588, 0.8658], ["O", 0.8178, 0.8592, 0.064], ["O", 0.4177, 0.4388, 0.9469], ["Al", 0.2309, 0.8847, 0.9003], ["O", 0.9213, 0.4052, 0.7088], ["Ho", 0.5917, 0.4596, 0.5503], ["N", 0.9565, 0.3074, 0.481], ["Ho", 0.6356, 0.8444, 0.9936], ["Ho", 0.998, 0.7817, 0.9752], ["O", 0.7602, 0.4342, 0.21], ["O", 0.416, 0.1527, 0.7002], ["Ho", 0.416, 0.302, 0.0854], ["O", 0.1659, 0.4572, 0.8816], ["Al", 0.5378, 0.2172, 0.4899], ["O", 0.7665, 0.7454, 0.4997], ["O", 0.9932, 0.2985, 0.0235], ["Al", 0.0541, 0.3263, 0.3566], ["O", 0.7546, 0.4602, 0.952], ["O", 0.7421, 0.0404, 0.7643], ["Ho", 0.8892, 0.1238, 0.4149], ["N", 0.1999, 0.7665, 0.0059], ["O", 0.4968, 0.669, 0.6029], ["O", 0.2059, 0.9662, 0.3053], ["O", 0.9564, 0.9475, 0.334], ["O", 0.6092, 0.6655, 0.0803], ["O", 0.5269, 0.0748, 0.4257], ["Al", 0.7584, 0.9574, 0.6382], ["O", 0.4704, 0.1848, 0.9382], ["O", 0.2949, 0.9093, 0.7516], ["O", 0.4021, 0.1646, 0.2227], ["O", 0.9755, 0.6274, 0.0963], ["O", 0.0817, 0.9287, 0.8678], ["Al", 0.0675, 0.0214, 0.2562], ["Ho", 0.7894, 0.6935, 0.7036], ["Al", 0.2933, 0.3837, 0.5098], ["Ho", 0.3205, 0.3144, 0.8032], ["O", 0.3767, 0.6562, 0.148], ["O", 0.1929, 0.1397, 0.7586], ["Al", 0.7944, 0.4119, 0.805], ["Ho", 0.107, 0.1163, 0.9504], ["O", 0.1073, 0.8271, 0.5159], ["Al", 0.8352, 0.5047, 0.3285], ["O", 0.0695, 0.1733, 0.2999], ["Al", 0.6847, 0.7261, 0.3672], ["O", 0.6077, 0.9067, 0.6131], ["O", 0.9871, 0.4601, 0.2907], ["O", 0.2031, 0.3454, 0.3862], ["Al", 0.4392, 0.663, 0.4493], ["Ho", 0.0491, 0.24, 0.6536], ["O", 0.5209, 0.9688, 0.0933], ["Al", 0.8339, 0.1276, 0.847], ["O", 0.6133, 0.2679, 0.6146], ["N", 0.327, 0.7731, 0.4108], ["Ho", 0.0645, 0.5545, 0.7485], ["O", 0.2072, 0.3632, 0.6412], ["O", 0.8804, 0.8669, 0.6603], ["O", 0.021, 0.0073, 0.1088], ["O", 0.9945, 0.5789, 0.551], ["Ho", 0.1843, 0.6376, 0.483], ["O", 0.4515, 0.449, 0.7127], ["O", 0.1111, 0.6797, 0.2954], ["O", 0.2666, 0.0244, 0.5347], ["Al", 0.6182, 0.9553, 0.4648], ["Ho", 0.7926, 0.5997, 0.0796], ["Al", 0.6183, 0.369, 0.2464], ["O", 0.751, 0.0322, 0.5034], ["O", 0.392, 0.2671, 0.4864], ["O", 0.6191, 0.2531, 0.1403], ["Ho", 0.2857, 0.1578, 0.3657], ["O", 0.8154, 0.6574, 0.2897], ["O", 0.8193, 0.095, 0.9957], ["Ho", 0.9384, 0.7784, 0.4195]]}, "structure_after_r2scan": {"lattice_angstrom": [[11.475, -0.05, 0.422], [-0.05, 11.216, -0.023], [0.422, -0.023, 10.98]], "sites_fractional": [["O", 0.8056, 0.1105, 0.2384], ["Ho", 0.0475, 0.9461, 0.683], ["O", 0.6474, 0.7421, 0.7889], ["O", 0.2866, 0.9949, 0.9912], ["N", 0.3415, 0.5371, 0.4882], ["O", 0.2135, 0.637, 0.6828], ["Al", 0.2366, 0.9007, 0.4472], ["Al", 0.4396, 0.0212, 0.9856], ["Ho", 0.2678, 0.7939, 0.1977], ["Al", 0.1373, 0.3655, 0.0208], ["Al", 0.3008, 0.0569, 0.6804], ["Al", 0.9122, 0.4462, 0.5529], ["Al", 0.8585, 0.005, 0.1243], ["N", 0.9129, 0.6559, 0.8621], ["O", 0.1693, 0.4779, 0.1256], ["O", 0.0272, 0.0822, 0.5533], ["Al", 0.5253, 0.6182, 0.1713], ["O", 0.2464, 0.2559, 0.9917], ["O", 0.5829, 0.3589, 0.3969], ["Ho", 0.5462, 0.5565, 0.8634], ["O", 0.6519, 0.9017, 0.3386], ["O", 0.5148, 0.4607, 0.1628], ["Ho", 0.4731, 0.8188, 0.7204], ["Al", 0.0654, 0.5701, 0.203], ["O", 0.7853, 0.4985, 0.4885], ["O", 0.9683, 0.1138, 0.8038], ["O", 0.3987, 0.6603, 0.8203], ["Ho", 0.583, 0.124, 0.7557], ["N", 0.5694, 0.6482, 0.3271], ["Ho", 0.2847, 0.5885, 0.9808], ["Ho", 0.8217, 0.273, 0.0994], ["Al", 0.3614, 0.5852, 0.6578], ["O", 0.6947, 0.4898, 0.7408], ["Ho", 0.5878, 0.0776, 0.2233], ["O", 0.7474, 0.2258, 0.7978], ["O", 0.5101, 0.9415, 0.8636], ["O", 0.8169, 0.8655, 0.0657], ["O", 0.4144, 0.4342, 0.9398], ["Al", 0.2314, 0.8765, 0.9016], ["O", 0.9188, 0.4054, 0.7146], ["Ho", 0.5954, 0.4674, 0.5625], ["N", 0.9559, 0.3062, 0.4871], ["Ho", 0.655, 0.8543, 0.9597], ["Ho", 0.995, 0.7861, 0.9965], ["O", 0.7634, 0.4483, 0.2169], ["O", 0.4103, 0.1549, 0.7096], ["Ho", 0.4355, 0.2965, 0.0771], ["O", 0.166, 0.4505, 0.8854], ["Al", 0.5218, 0.2397, 0.4882], ["O", 0.7367, 0.7796, 0.5264], ["O", 0.0105, 0.2779, 0.0337], ["Al", 0.0528, 0.3289, 0.3529], ["O", 0.7855, 0.407, 0.9579], ["O", 0.7405, 0.9822, 0.7959], ["Ho", 0.895, 0.124, 0.4276], ["N", 0.1903, 0.7563, 0.0106], ["O", 0.4888, 0.6707, 0.5853], ["O", 0.2024, 0.9687, 0.2999], ["O", 0.9554, 0.9487, 0.3407], ["O", 0.6243, 0.6563, 0.0348], ["O", 0.5549, 0.1038, 0.4203], ["Al", 0.7454, 0.9096, 0.6454], ["O", 0.4938, 0.1657, 0.9438], ["O", 0.2963, 0.9096, 0.747], ["O", 0.4059, 0.1567, 0.2184], ["O", 0.9631, 0.6234, 0.1107], ["O", 0.087, 0.9209, 0.8733], ["Al", 0.0674, 0.0201, 0.2535], ["Ho", 0.8069, 0.6644, 0.703], ["Al", 0.2827, 0.3893, 0.5011], ["Ho", 0.3205, 0.3177, 0.7935], ["O", 0.3902, 0.6657, 0.125], ["O", 0.1864, 0.1404, 0.7552], ["Al", 0.7832, 0.3767, 0.8018], ["Ho", 0.1105, 0.1113, 0.9493], ["O", 0.1094, 0.8337, 0.5216], ["Al", 0.8333, 0.5263, 0.3317], ["O", 0.0709, 0.1753, 0.2916], ["Al", 0.6837, 0.7501, 0.3724], ["O", 0.5843, 0.9487, 0.6217], ["O", 0.9829, 0.4667, 0.302], ["O", 0.1988, 0.3472, 0.378], ["Al", 0.4363, 0.6648, 0.4301], ["Ho", 0.0447, 0.2394, 0.6592], ["O", 0.5286, 0.9523, 0.0922], ["Al", 0.8226, 0.1023, 0.8489], ["O", 0.5977, 0.2761, 0.6147], ["N", 0.3254, 0.7763, 0.3993], ["Ho", 0.063, 0.5462, 0.762], ["O", 0.194, 0.3714, 0.6422], ["O", 0.8906, 0.8462, 0.6529], ["O", 0.0171, 0.0012, 0.107], ["O", 0.985, 0.5901, 0.5686], ["Ho", 0.1798, 0.6468, 0.4812], ["O", 0.4398, 0.4575, 0.7022], ["O", 0.1166, 0.6855, 0.2933], ["O", 0.2795, 0.0283, 0.5244], ["Al", 0.6345, 0.9865, 0.4713], ["Ho", 0.8061, 0.5812, 0.0309], ["Al", 0.6166, 0.3909, 0.2456], ["O", 0.7679, 0.0272, 0.5344], ["O", 0.3727, 0.2639, 0.4864], ["O", 0.6273, 0.2589, 0.1555], ["Ho", 0.2732, 0.159, 0.3598], ["O", 0.8237, 0.6825, 0.3235], ["O", 0.8082, 0.0993, 0.0075], ["Ho", 0.9332, 0.792, 0.446]]}, "run_times": ["r²SCAN and HSE06 on the channel's crystal in our DFT code (8 atoms): 8 s on 16 vCPUs (Intel Xeon).", "melt, quench and vibrations of the glass with PET-MAD, 6 runs (107 atoms): 2,493 to 2,924 s each on 4 vCPUs (AMD EPYC).", "r²SCAN relaxation of the glass in our DFT code, 6 runs (107 atoms): 210 to 555 s each on 16 vCPUs (Intel Xeon).", "levels of the glass in our DFT code, once with HSE06 and twice with dielectric-dependent PBE0, 6 runs (107 atoms): 309 to 579 s each on 16 vCPUs (Intel Xeon).", "melt and quench of the insulator on the channel with PET-MAD, 10 runs (286 atoms): 838 to 1,569 s each on 16 vCPUs (AMD EPYC, Intel Xeon).", "r²SCAN relaxation of the stack in our DFT code, 10 runs (382 atoms): 249 to 784 s each on 16 vCPUs (Intel Xeon)."]}